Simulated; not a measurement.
{"material": "Co₂B on AlN(0001)", "family": "contacts to nitride semiconductors", "design": {"semiconductor": "AlN", "face": "(0001)", "contact": "Co2B"}, "name": "Co₂B on AlN(0001)", "semiconductor": "AlN", "semiconductor_face": "(0001)", "contact": "Co2B", "contact_structure": "relaxed from COD 1511063", "contact_space_group": "I4/mcm", "spin": "collinear, started from parallel moments", "terminating_element": null, "segregated_element": null, "method": "Periodic cells of alternating semiconductor and contact, each with two interfaces and its own orientation of the contact, which takes the strain. The learned potential PET-MAD chose each cell's endings and arrangement. Our DFT code then relaxed all but the semiconductor's middle in r²SCAN (PAW, 480 eV). A barrier joins r²SCAN's Fermi level to the bulk's HSE06 band edges through the electrostatic potential in that middle, with spin–orbit coupling in the valence edge. It is the named face's, and the interface energy is the mean of that face's and the opposite one's. The interface energy is against the bulk semiconductor and the strained contact, whose strain energy is r²SCAN's, at the chemical potentials given, which are in the middle of any range that is left free, and against the pure element for any added atoms. What any stress in that crystal adds to their difference is taken out. The comparison with measurements doesn't test that strain energy. The interface energy with no reservoir has each cell at the potentials that favour it least, of those that the two crystals allow. A relaxation has settled once its forces are under 0.12 eV/Å and the next step promises under 0.03 eV, or once they are under 0.35 eV/Å and two steps have gained under 0.03 eV.", "check_against_measurements": {"summary": "This method failed its comparison with measurements on such contacts. Against published electron barriers of 13 contacts on GaN and AlN, it was 1.16 eV off (root mean square), though studies of n-type and p-type layers differ by more than that among themselves. Within one study, the difference between two contacts was 1.00 eV off, which is worse than the 0.42 eV of predicting none. AlGaN₂, BN, most compounds and interface energies are unchecked. That comparison came before the search was made to favour stoichiometric faces, and a rerun of most of its cases was still worse than predicting none. The calculated gaps of GaN and AlN are 3.15 and 5.61 eV, against a measured 3.43 (Liu et al., MRS Proceedings) and 6.02 (Physical Review B 82, 075208, 2010). So these values are this method's, and aren't known to be a real contact's.", "properties": {}}, "notes": ["on this polar face the barrier is rough, as the potential's slope in the semiconductor's middle is followed in a straight line to the face", "every interface is clean and at 0 K; the search lets the outer 3 to 4 Å of each crystal mix, which for a reactive metal can take up most or all of the contact, as that may be only 11 Å thick", "the search is short and can miss the lowest arrangement, and the barriers have no image lowering or band bending", "the k-mesh is shifted to leave out the zone's centre, so states at a band's very edge aren't sampled; a negative barrier means that the Fermi level lies in the band, and its size is rough", "VASP supplied the band edges' small steps from the k-mesh to the true extrema, and the spin–orbit shift", "in choosing the cells, any more or less N than a stoichiometric face has was priced at whichever end of the semiconductor's range of chemical potentials favours it least", "the search could add or remove outer atoms, so the element that meets the contact needn't be the one that usually ends this face"], "electron_barrier_eV": 2.91, "hole_barrier_eV": 2.69, "hse06_band_gap_eV": 5.61, "interface_energy_J_per_m2": 2.71, "interface_energy_with_no_reservoir_J_per_m2": 2.91, "values_are": "means over the cells", "cells_without_a_result": 0, "barrier_standard_error_eV": 0.19, "barrier_standard_error_is": "from the 0.27 eV by which such a contact's cells usually scatter", "chemical_potentials_against_the_elements_eV": {"Al": -1.63, "N": -1.63, "Co": -0.15, "B": -0.3}, "cells": [{"contact_face": "(112)", "contact_strains_percent": [2.2, 0.7], "area_angstrom2": 58.5, "formula": "Al63B34Co60N63", "electron_barrier_eV": 2.8, "hole_barrier_eV": 2.81, "interface_energy_J_per_m2": 2.63, "rough_electron_barrier_at_the_opposite_face_eV": 2.27, "k_mesh": [4, 4, 1], "largest_force_eV_per_angstrom": 0.113, "relaxation_settled": true, "thickest_mixed_layer_angstrom": 0.0, "contact_atoms": 94, "contact_atoms_over_3.6_angstrom_from_the_semiconductors": 65, "structure_from_the_learned_potential": {"lattice_angstrom": [[-1.553, 8.069, 0.0], [-6.212, -5.38, 0.0], [-1.179, 1.54, 36.357]], "species": ["Co", "Co", "Co", "Co", "B", "B", "Co", "Co", "B", "B", "Co", "Co", "Co", "Co", "B", "Co", "Co", "Co", "Co", "B", "Co", "B", "B", "B", "N", "N", "N", "N", "N", "N", "N", "Al", "Al", "Al", "Al", "Al", "Al", "Al", "N", "N", "N", "N", "N", "N", "N", "Al", "Al", "Al", "Al", "Al", "Al", "Al", "N", "N", "N", "N", "N", "N", "N", "Al", "Al", "Al", "Al", "Al", "Al", "Al", "N", "N", "N", "N", "N", "N", "N", "Al", "Al", "Al", "Al", "Al", "Al", "Al", "N", "N", "N", "N", "N", "N", "N", "Al", "Al", "Al", "Al", "Al", "Al", "Al", "N", "N", "N", "N", "N", "N", "N", "Al", "Al", "Al", "Al", "Al", "Al", "Al", "N", "N", "N", "N", "N", "N", "N", "Al", "Al", "Al", "Al", "Al", "Al", "Al", "N", "N", "N", "N", "N", "N", "N", "Al", "Al", "Al", "Al", "Al", "Al", "Al", "N", "N", "N", "N", "N", "N", "N", "Al", "Al", "Al", "Al", "Al", "Al", "Al", "Co", "Co", "B", "Co", "B", "Co", "B", "B", "B", "Co", "Co", "Co", "Co", "Co", "B", "Co", "Co", "B", "B", "Co", "B", "Co", "Co", "Co", "Co", "Co", "B", "B", "B", "B", "Co", "Co", "Co", "Co", "Co", "Co", "Co", "Co", "B", "B", "B", "B", "Co", "Co", "Co", "Co", "Co", "Co", "Co", "Co", "B", "B", "B", "B", "Co", "Co", "Co", "Co", "Co", "Co", "Co", "Co", "B", "B", "B", "B", "Co", "Co", "Co", "Co"], "cartesian_positions_angstrom": [[-6.335, 2.045, -14.818], [-3.223, 4.747, -14.662], [-6.357, -2.59, -14.236], [-3.255, 0.055, -14.161], [-5.918, -4.727, -13.735], [-5.182, 0.769, -13.645], [-2.426, 6.948, -13.58], [-4.002, 2.576, -13.566], [-2.822, -1.979, -13.543], [-2.108, 3.426, -13.541], [-7.114, -0.186, -13.467], [-5.652, 4.395, -13.13], [-1.578, 1.274, -13.022], [-4.87, -1.228, -12.927], [-5.958, -3.474, -12.515], [-6.4, 2.041, -12.489], [-3.282, 4.788, -12.27], [-2.52, -0.676, -12.013], [-0.892, 3.317, -11.948], [-4.685, 3.136, -11.805], [-4.203, 0.957, -11.82], [-0.594, -0.054, -11.809], [-6.048, 0.004, -11.72], [-4.802, -2.618, -11.551], [-7.756, 2.675, -10.402], [-4.639, 2.684, -10.35], [-3.118, 5.329, -10.302], [-3.158, 0.009, -10.285], [-6.234, -0.009, -10.218], [-1.5, 2.726, -10.194], [-4.633, -2.698, -10.113], [-1.572, -0.96, -9.727], [-3.018, 1.814, -9.694], [-6.221, 1.796, -9.691], [-6.23, -3.6, -9.65], [-1.599, 4.488, -9.641], [-4.603, 4.487, -9.64], [-4.661, -0.884, -9.611], [-1.552, -0.899, -7.83], [-6.214, 1.805, -7.818], [-3.109, 1.795, -7.81], [-4.654, 4.469, -7.769], [-6.21, -3.612, -7.772], [-1.554, 4.5, -7.755], [-4.662, -0.893, -7.748], [-1.551, 2.693, -7.177], [-3.099, 0.004, -7.176], [-0.007, -0.01, -7.164], [-4.655, 2.684, -7.164], [-3.107, 5.383, -7.161], [-4.661, -2.7, -7.162], [-6.216, 0.008, -7.157], [-4.661, -2.693, -5.278], [-6.211, 0.006, -5.277], [-3.1, 0.001, -5.289], [-4.66, 2.684, -5.283], [-0.001, -0.008, -5.284], [-1.554, 2.688, -5.287], [-3.11, 5.383, -5.278], [-6.214, -3.588, -4.674], [-1.554, 4.483, -4.675], [-4.657, -0.896, -4.676], [-6.212, 1.792, -4.666], [-1.555, -0.897, -4.668], [-3.104, 1.792, -4.672], [-4.66, 4.481, -4.672], [-6.212, -3.586, -2.781], [-1.553, 4.483, -2.781], [-4.659, -0.897, -2.781], [-6.212, 1.793, -2.781], [-1.553, -0.897, -2.781], [-3.106, 1.793, -2.781], [-4.659, 4.483, -2.781], [-4.659, -2.69, -2.193], [-6.212, 0.0, -2.193], [-3.106, 0.0, -2.193], [-4.659, 2.69, -2.193], [0.0, 0.0, -2.193], [-1.553, 2.69, -2.193], [-3.106, 5.38, -2.193], [-4.659, -2.69, -0.294], [-6.212, 0.0, -0.294], [-3.106, 0.0, -0.294], [-4.659, 2.69, -0.294], [0.0, 0.0, -0.294], [-1.553, 2.69, -0.294], [-3.106, 5.38, -0.294], [-6.212, -3.586, 0.294], [-1.553, 4.483, 0.294], [-4.659, -0.897, 0.294], [-6.212, 1.793, 0.294], [-1.553, -0.897, 0.294], [-3.106, 1.793, 0.294], [-4.659, 4.483, 0.294], [-6.212, -3.586, 2.193], [-1.553, 4.483, 2.193], [-4.659, -0.897, 2.193], [-6.212, 1.793, 2.193], [-1.553, -0.897, 2.193], [-3.106, 1.793, 2.193], [-4.659, 4.483, 2.193], [-4.659, -2.69, 2.781], [-6.212, 0.0, 2.781], [-3.106, 0.0, 2.781], [-4.659, 2.69, 2.781], [0.0, 0.0, 2.781], [-1.553, 2.69, 2.781], [-3.106, 5.38, 2.781], [-4.658, -2.689, 4.693], [-6.216, -0.002, 4.691], [-3.105, -0.006, 4.685], [-4.66, 2.69, 4.691], [-0.004, -0.002, 4.688], [-1.553, 2.698, 4.686], [-3.101, 5.378, 4.68], [-6.218, -3.586, 5.258], [-1.558, 4.488, 5.282], [-4.662, -0.892, 5.266], [-6.216, 1.79, 5.263], [-1.554, -0.907, 5.266], [-3.1, 1.789, 5.252], [-4.649, 4.49, 5.26], [-3.092, 1.783, 7.147], [-6.223, -3.588, 7.162], [-4.639, 4.496, 7.172], [-1.555, -0.919, 7.179], [-6.216, 1.789, 7.179], [-4.664, -0.888, 7.187], [-1.563, 4.501, 7.219], [-4.639, 2.688, 7.69], [-4.661, -2.699, 7.702], [-0.017, -0.003, 7.731], [-3.09, 0.0, 7.739], [-1.562, 2.693, 7.754], [-6.213, 0.004, 7.766], [-3.113, 5.389, 7.819], [-4.625, 2.689, 9.567], [-4.664, -2.715, 9.595], [-0.024, -0.008, 9.635], [-3.068, -0.003, 9.65], [-1.58, 2.696, 9.657], [-6.207, -0.008, 9.735], [-3.123, 5.393, 9.858], [-6.187, 1.863, 10.155], [-4.604, -0.951, 10.177], [-6.217, -3.586, 10.206], [-4.744, 4.427, 10.242], [-3.135, 1.779, 10.276], [-1.55, 4.437, 10.4], [-1.538, -0.826, 10.439], [-5.892, 0.216, 11.865], [-3.419, 5.287, 12.084], [-1.5, 6.224, 12.413], [-6.551, 2.797, 12.406], [-2.86, 3.123, 12.436], [-3.491, -0.75, 12.408], [-5.54, -1.704, 12.435], [-4.675, 3.655, 12.443], [-2.326, 1.048, 12.485], [-0.398, 1.848, 12.521], [-4.2, 1.688, 12.773], [-1.314, 4.2, 12.899], [-1.149, -0.447, 13.158], [-4.292, -3.031, 13.328], [-2.376, 5.692, 14.06], [-5.114, -0.573, 14.089], [-6.631, 1.158, 14.087], [-3.14, 0.34, 14.1], [-5.472, 2.992, 14.092], [-3.541, 3.968, 14.131], [-6.265, -2.367, 14.142], [-2.03, 2.152, 14.162], [-2.748, -1.68, 14.581], [-5.885, -4.409, 14.638], [-4.325, 1.667, 15.252], [-1.213, 4.369, 15.297], [-3.921, -0.364, 15.798], [-0.825, 2.317, 15.836], [-6.27, 2.332, 15.803], [-3.174, 5.061, 15.831], [-5.147, 4.144, 15.828], [-2.001, 6.844, 15.815], [-1.975, 0.501, 15.835], [-5.074, -2.172, 15.834], [-2.81, 3.0, 16.392], [-5.886, 0.298, 16.387], [-2.792, -1.712, 16.977], [-5.893, -4.412, 16.997], [-3.976, 4.325, 17.558], [-7.071, 1.626, 17.558], [-4.751, -1.05, 17.568], [-1.648, 1.636, 17.555], [-3.601, 0.748, 17.556], [-6.698, -1.935, 17.557], [-2.015, 5.207, 17.551], [-5.118, 2.512, 17.553], [-1.264, -0.401, 18.12], [-4.374, -3.077, 18.129], [-2.814, 2.969, 18.733], [-5.912, 0.291, 18.743], [-2.44, 0.928, 19.282], [-5.536, -1.755, 19.325], [-4.769, 3.642, 19.297], [-1.674, 6.326, 19.292], [-3.63, 5.449, 19.29], [-6.712, 2.752, 19.298], [-0.473, 1.813, 19.281], [-3.606, -0.868, 19.317], [-1.273, 4.285, 19.813], [-4.398, 1.61, 19.862], [-1.307, -0.422, 20.475], [-4.356, -3.087, 20.491], [-2.476, 5.653, 21.006], [-5.556, 2.958, 21.035], [-3.262, 0.238, 21.042], [-6.316, -2.441, 21.012], [-2.103, 2.045, 20.991], [-5.195, -0.676, 21.108], [-6.748, 1.11, 21.034], [-3.603, 3.836, 21.041]]}, "structure_relaxed_in_r2scan": {"lattice_angstrom": [[-1.553, 8.069, 0.0], [-6.212, -5.38, 0.0], [-1.472, 1.645, 36.807]], "species": ["Co", "Co", "Co", "Co", "B", "B", "Co", "Co", "B", "B", "Co", "Co", "Co", "Co", "B", "Co", "Co", "Co", "Co", "B", "Co", "B", "B", "B", "N", "N", "N", "N", "N", "N", "N", "Al", "Al", "Al", "Al", "Al", "Al", "Al", "N", "N", "N", "N", "N", "N", "N", "Al", "Al", "Al", "Al", "Al", "Al", "Al", "N", "N", "N", "N", "N", "N", "N", "Al", "Al", "Al", "Al", "Al", "Al", "Al", "N", "N", "N", "N", "N", "N", "N", "Al", "Al", "Al", "Al", "Al", "Al", "Al", "N", "N", "N", "N", "N", "N", "N", "Al", "Al", "Al", "Al", "Al", "Al", "Al", "N", "N", "N", "N", "N", "N", "N", "Al", "Al", "Al", "Al", "Al", "Al", "Al", "N", "N", "N", "N", "N", "N", "N", "Al", "Al", "Al", "Al", "Al", "Al", "Al", "N", "N", "N", "N", "N", "N", "N", "Al", "Al", "Al", "Al", "Al", "Al", "Al", "N", "N", "N", "N", "N", "N", "N", "Al", "Al", "Al", "Al", "Al", "Al", "Al", "Co", "Co", "B", "Co", "B", "Co", "B", "B", "B", "Co", "Co", "Co", "Co", "Co", "B", "Co", "Co", "B", "B", "Co", "B", "Co", "Co", "Co", "Co", "Co", "B", "B", "B", "B", "Co", "Co", "Co", "Co", "Co", "Co", "Co", "Co", "B", "B", "B", "B", "Co", "Co", "Co", "Co", "Co", "Co", "Co", "Co", "B", "B", "B", "B", "Co", "Co", "Co", "Co", "Co", "Co", "Co", "Co", "B", "B", "B", "B", "Co", "Co", "Co", "Co"], "cartesian_positions_angstrom": [[-6.187, 1.88, -15.034], [-3.106, 4.624, -14.773], [-6.224, -2.88, -14.311], [-3.13, -0.137, -14.301], [-5.702, -4.873, -13.955], [-5.057, 0.58, -13.852], [-2.282, 6.847, -13.625], [-3.839, 2.438, -13.575], [-2.758, -2.114, -13.683], [-1.936, 3.259, -13.719], [-6.98, -0.346, -13.587], [-5.452, 4.252, -13.336], [-1.56, 1.082, -13.05], [-4.781, -1.44, -13.043], [-5.756, -3.925, -12.495], [-6.215, 1.891, -12.7], [-3.025, 4.709, -12.362], [-2.404, -1.048, -11.985], [-0.783, 3.116, -12.04], [-4.694, 2.591, -11.681], [-3.99, 0.659, -12.127], [-0.186, -0.074, -11.717], [-5.986, -0.001, -11.761], [-4.872, -2.766, -11.609], [-7.811, 2.661, -10.214], [-4.629, 2.742, -10.223], [-3.131, 5.4, -10.314], [-3.119, -0.012, -10.249], [-6.206, -0.031, -10.262], [-1.498, 2.73, -10.176], [-4.643, -2.719, -10.157], [-1.58, -0.919, -9.613], [-3.026, 1.794, -9.715], [-6.216, 1.789, -9.724], [-6.236, -3.597, -9.623], [-1.595, 4.503, -9.685], [-4.611, 4.518, -9.636], [-4.641, -0.897, -9.65], [-1.557, -0.902, -7.736], [-6.208, 1.793, -7.802], [-3.105, 1.793, -7.789], [-4.653, 4.485, -7.747], [-6.204, -3.602, -7.733], [-1.559, 4.506, -7.765], [-4.667, -0.899, -7.753], [-1.555, 2.697, -7.193], [-3.112, 0.009, -7.171], [0.009, -0.011, -7.16], [-4.655, 2.682, -7.185], [-3.105, 5.377, -7.147], [-4.658, -2.692, -7.156], [-6.216, 0.008, -7.175], [-4.657, -2.688, -5.262], [-6.212, 0.001, -5.275], [-3.108, 0.004, -5.272], [-4.66, 2.686, -5.282], [0.004, -0.006, -5.266], [-1.552, 2.695, -5.281], [-3.108, 5.379, -5.257], [-6.214, -3.587, -4.684], [-1.552, 4.484, -4.679], [-4.659, -0.893, -4.679], [-6.209, 1.791, -4.677], [-1.554, -0.895, -4.678], [-3.105, 1.798, -4.683], [-4.66, 4.477, -4.678], [-6.212, -3.586, -2.781], [-1.553, 4.483, -2.781], [-4.659, -0.897, -2.781], [-6.212, 1.793, -2.781], [-1.553, -0.897, -2.781], [-3.106, 1.793, -2.781], [-4.659, 4.483, -2.781], [-4.659, -2.69, -2.193], [-6.212, 0.0, -2.193], [-3.106, 0.0, -2.193], [-4.659, 2.69, -2.193], [0.0, 0.0, -2.193], [-1.553, 2.69, -2.193], [-3.106, 5.38, -2.193], [-4.659, -2.69, -0.294], [-6.212, 0.0, -0.294], [-3.106, 0.0, -0.294], [-4.659, 2.69, -0.294], [0.0, 0.0, -0.294], [-1.553, 2.69, -0.294], [-3.106, 5.38, -0.294], [-6.212, -3.586, 0.294], [-1.553, 4.483, 0.294], [-4.659, -0.897, 0.294], [-6.212, 1.793, 0.294], [-1.553, -0.897, 0.294], [-3.106, 1.793, 0.294], [-4.659, 4.483, 0.294], [-6.212, -3.586, 2.193], [-1.553, 4.483, 2.193], [-4.659, -0.897, 2.193], [-6.212, 1.793, 2.193], [-1.553, -0.897, 2.193], [-3.106, 1.793, 2.193], [-4.659, 4.483, 2.193], [-4.659, -2.69, 2.781], [-6.212, 0.0, 2.781], [-3.106, 0.0, 2.781], [-4.659, 2.69, 2.781], [0.0, 0.0, 2.781], [-1.553, 2.69, 2.781], [-3.106, 5.38, 2.781], [-4.657, -2.687, 4.682], [-6.213, -0.001, 4.682], [-3.106, -0.004, 4.677], [-4.659, 2.689, 4.681], [-0.002, -0.002, 4.68], [-1.553, 2.696, 4.676], [-3.101, 5.378, 4.673], [-6.216, -3.585, 5.264], [-1.555, 4.487, 5.284], [-4.66, -0.892, 5.279], [-6.213, 1.791, 5.273], [-1.556, -0.906, 5.273], [-3.1, 1.79, 5.264], [-4.651, 4.488, 5.268], [-3.092, 1.784, 7.154], [-6.221, -3.586, 7.154], [-4.642, 4.492, 7.16], [-1.56, -0.916, 7.169], [-6.213, 1.794, 7.174], [-4.663, -0.89, 7.188], [-1.556, 4.494, 7.19], [-4.638, 2.694, 7.725], [-4.659, -2.705, 7.733], [-0.018, -0.001, 7.741], [-3.092, 0.0, 7.767], [-1.556, 2.696, 7.777], [-6.219, 0.005, 7.785], [-3.104, 5.38, 7.821], [-4.622, 2.703, 9.592], [-4.666, -2.725, 9.612], [-0.039, -0.01, 9.624], [-3.083, -0.002, 9.679], [-1.569, 2.697, 9.664], [-6.218, 0.003, 9.709], [-3.1, 5.372, 9.764], [-6.195, 1.883, 10.177], [-4.64, -0.955, 10.188], [-6.217, -3.602, 10.26], [-4.708, 4.456, 10.293], [-3.124, 1.793, 10.311], [-1.551, 4.443, 10.407], [-1.546, -0.881, 10.38], [-5.909, 0.295, 11.904], [-3.503, 5.453, 12.279], [-1.531, 6.301, 12.518], [-6.58, 2.841, 12.452], [-2.842, 3.093, 12.508], [-3.546, -0.658, 12.384], [-5.644, -1.64, 12.504], [-4.653, 3.702, 12.501], [-2.375, 1.222, 12.574], [-0.413, 1.912, 12.577], [-4.286, 1.739, 12.907], [-1.364, 4.281, 12.956], [-1.178, -0.318, 13.31], [-4.323, -2.966, 13.436], [-2.368, 5.748, 14.1], [-5.068, -0.534, 14.187], [-6.63, 1.244, 14.211], [-3.121, 0.437, 14.133], [-5.483, 3.038, 14.144], [-3.58, 4.011, 14.238], [-6.311, -2.279, 14.193], [-2.024, 2.22, 14.295], [-2.769, -1.627, 14.696], [-5.885, -4.356, 14.775], [-4.341, 1.703, 15.388], [-1.26, 4.421, 15.414], [-3.999, -0.353, 15.969], [-0.886, 2.339, 15.988], [-6.318, 2.35, 15.951], [-3.234, 5.061, 15.982], [-5.189, 4.144, 15.958], [-2.069, 6.83, 15.915], [-2.063, 0.526, 15.949], [-5.174, -2.148, 15.949], [-2.844, 3.036, 16.571], [-5.935, 0.329, 16.556], [-2.887, -1.723, 17.127], [-5.989, -4.423, 17.153], [-4.067, 4.326, 17.755], [-7.161, 1.63, 17.73], [-4.815, -1.055, 17.74], [-1.713, 1.633, 17.734], [-3.646, 0.725, 17.757], [-6.769, -1.932, 17.759], [-2.118, 5.242, 17.752], [-5.199, 2.517, 17.744], [-1.357, -0.408, 18.331], [-4.451, -3.081, 18.356], [-2.944, 2.943, 18.947], [-6.031, 0.233, 18.944], [-2.562, 0.888, 19.524], [-5.677, -1.804, 19.569], [-4.892, 3.605, 19.538], [-1.786, 6.303, 19.524], [-3.722, 5.385, 19.554], [-6.811, 2.683, 19.515], [-0.627, 1.799, 19.504], [-3.744, -0.889, 19.567], [-1.422, 4.272, 20.126], [-4.511, 1.561, 20.133], [-1.471, -0.512, 20.731], [-4.501, -3.125, 20.764], [-2.643, 5.559, 21.374], [-5.736, 2.886, 21.328], [-3.397, 0.178, 21.37], [-6.477, -2.516, 21.28], [-2.271, 1.972, 21.283], [-5.346, -0.742, 21.39], [-6.909, 1.045, 21.301], [-3.801, 3.775, 21.357]]}}, {"contact_face": "(110)", "contact_strains_percent": [2.2, -3.5], "area_angstrom2": 58.5, "formula": "Al63B39Co67N63", "electron_barrier_eV": 3.03, "hole_barrier_eV": 2.58, "interface_energy_J_per_m2": 2.79, "rough_electron_barrier_at_the_opposite_face_eV": 1.34, "k_mesh": [4, 4, 1], "largest_force_eV_per_angstrom": 0.067, "relaxation_settled": true, "thickest_mixed_layer_angstrom": 0.0, "contact_atoms": 106, "contact_atoms_over_3.6_angstrom_from_the_semiconductors": 72, "structure_from_the_learned_potential": {"lattice_angstrom": [[-1.553, 8.069, 0.0], [-6.212, -5.38, 0.0], [-2.216, -3.728, 38.015]], "species": ["Co", "Co", "Co", "Co", "Co", "Co", "Co", "Co", "Co", "Co", "Co", "Co", "Co", "Co", "Co", "Co", "B", "B", "B", "B", "B", "B", "N", "N", "N", "N", "N", "N", "N", "Al", "Al", "Al", "Al", "Al", "Al", "Al", "N", "N", "N", "N", "N", "N", "N", "Al", "Al", "Al", "Al", "Al", "Al", "Al", "N", "N", "N", "N", "N", "N", "N", "Al", "Al", "Al", "Al", "Al", "Al", "Al", "N", "N", "N", "N", "N", "N", "N", "Al", "Al", "Al", "Al", "Al", "Al", "Al", "N", "N", "N", "N", "N", "N", "N", "Al", "Al", "Al", "Al", "Al", "Al", "Al", "N", "N", "N", "N", "N", "N", "N", "Al", "Al", "Al", "Al", "Al", "Al", "Al", "N", "N", "N", "N", "N", "N", "N", "Al", "Al", "Al", "Al", "Al", "Al", "Al", "N", "N", "N", "N", "N", "N", "N", "Al", "Al", "Al", "Al", "Al", "Al", "Al", "N", "N", "N", "N", "N", "N", "N", "Al", "Al", "Al", "Al", "Al", "Al", "Al", "Co", "Co", "Co", "B", "B", "B", "B", "B", "B", "B", "B", "B", "Co", "Co", "Co", "Co", "Co", "Co", "Co", "Co", "Co", "Co", "Co", "Co", "Co", "Co", "Co", "Co", "B", "B", "B", "B", "B", "B", "B", "B", "Co", "Co", "Co", "Co", "Co", "Co", "Co", "Co", "Co", "Co", "Co", "Co", "Co", "Co", "Co", "Co", "B", "B", "B", "B", "B", "B", "B", "B", "Co", "Co", "Co", "Co", "Co", "Co", "Co", "Co", "Co", "Co", "Co", "Co", "Co", "Co", "Co", "Co", "B", "B", "B", "B", "B", "B", "B", "B"], "cartesian_positions_angstrom": [[-4.826, -0.559, -14.5], [-2.552, 6.188, -14.487], [-5.666, 3.49, -14.448], [-1.714, 2.146, -14.403], [-0.257, 0.384, -13.416], [-2.459, -0.104, -13.404], [-0.964, 4.397, -13.383], [-3.25, 3.882, -13.309], [-4.108, 1.587, -13.296], [-5.689, -2.79, -13.286], [-6.411, 1.336, -13.272], [-3.312, -2.323, -13.252], [-4.98, -0.601, -12.304], [-2.376, 6.094, -12.244], [-5.545, 3.547, -12.2], [-2.017, 2.136, -12.094], [-3.881, 4.939, -11.775], [-6.734, 0.194, -11.726], [-7.517, 2.358, -11.701], [-3.208, 0.456, -11.697], [-3.885, 2.68, -11.668], [-4.515, -2.583, -11.652], [-3.21, 5.345, -10.408], [-6.217, -0.009, -10.324], [-4.606, 2.713, -10.277], [-1.536, 2.639, -10.24], [-7.694, 2.647, -10.244], [-3.137, 0.045, -10.243], [-4.663, -2.667, -10.165], [-1.591, 4.416, -9.764], [-1.57, -0.901, -9.756], [-6.225, -3.599, -9.686], [-6.142, 1.779, -9.651], [-4.666, -0.879, -9.635], [-3.042, 1.808, -9.59], [-4.694, 4.475, -9.584], [-1.565, 4.495, -7.854], [-1.56, -0.909, -7.855], [-6.206, -3.598, -7.795], [-6.188, 1.79, -7.792], [-4.668, -0.887, -7.777], [-4.657, 4.479, -7.75], [-3.111, 1.794, -7.74], [-1.557, 8.061, -7.188], [-1.543, 2.699, -7.179], [-3.096, 5.385, -7.17], [-6.228, -0.003, -7.168], [-3.101, -0.008, -7.161], [-4.672, -2.689, -7.153], [-4.654, 2.684, -7.124], [-4.661, -2.689, -5.278], [-6.218, -0.002, -5.288], [-3.101, -0.007, -5.283], [-4.662, 2.688, -5.26], [-0.004, -0.006, -5.301], [-1.549, 2.696, -5.292], [-3.101, 5.381, -5.291], [-6.214, -3.59, -4.673], [-1.554, 4.482, -4.665], [-4.661, -0.896, -4.669], [-6.218, 1.791, -4.666], [-1.551, -0.899, -4.666], [-3.1, 1.792, -4.67], [-4.658, 4.487, -4.666], [-6.212, -3.586, -2.781], [-1.553, 4.483, -2.781], [-4.659, -0.897, -2.781], [-6.212, 1.793, -2.781], [-1.553, -0.897, -2.781], [-3.106, 1.793, -2.781], [-4.659, 4.483, -2.781], [-4.659, -2.69, -2.193], [-6.212, 0.0, -2.193], [-3.106, 0.0, -2.193], [-4.659, 2.69, -2.193], [0.0, 0.0, -2.193], [-1.553, 2.69, -2.193], [-3.106, 5.38, -2.193], [-4.659, -2.69, -0.294], [-6.212, 0.0, -0.294], [-3.106, 0.0, -0.294], [-4.659, 2.69, -0.294], [0.0, 0.0, -0.294], [-1.553, 2.69, -0.294], [-3.106, 5.38, -0.294], [-6.212, -3.586, 0.294], [-1.553, 4.483, 0.294], [-4.659, -0.897, 0.294], [-6.212, 1.793, 0.294], [-1.553, -0.897, 0.294], [-3.106, 1.793, 0.294], [-4.659, 4.483, 0.294], [-6.212, -3.586, 2.193], [-1.553, 4.483, 2.193], [-4.659, -0.897, 2.193], [-6.212, 1.793, 2.193], [-1.553, -0.897, 2.193], [-3.106, 1.793, 2.193], [-4.659, 4.483, 2.193], [-4.659, -2.69, 2.781], [-6.212, 0.0, 2.781], [-3.106, 0.0, 2.781], [-4.659, 2.69, 2.781], [0.0, 0.0, 2.781], [-1.553, 2.69, 2.781], [-3.106, 5.38, 2.781], [-4.653, -2.693, 4.692], [-6.212, 0.003, 4.692], [-3.106, 0.003, 4.689], [-4.659, 2.692, 4.685], [0.002, -0.005, 4.688], [-1.556, 2.693, 4.688], [-3.111, 5.376, 4.678], [-6.213, -3.588, 5.256], [-1.561, 4.49, 5.262], [-4.658, -0.898, 5.262], [-6.205, 1.798, 5.271], [-1.554, -0.905, 5.258], [-3.112, 1.798, 5.266], [-4.652, 4.478, 5.276], [-6.218, -3.588, 7.16], [-1.554, -0.911, 7.159], [-1.567, 4.5, 7.169], [-4.658, -0.901, 7.173], [-3.117, 1.805, 7.181], [-6.195, 1.803, 7.197], [-4.643, 4.472, 7.2], [-3.093, 0.003, 7.722], [-6.219, -0.004, 7.722], [-1.556, 2.705, 7.721], [-4.655, -2.705, 7.726], [-0.014, -0.006, 7.725], [-3.109, 5.389, 7.8], [-4.651, 2.696, 7.795], [-3.088, 0.015, 9.614], [-4.666, -2.72, 9.627], [-1.552, 2.726, 9.621], [-1.565, 8.044, 9.627], [-6.224, -0.015, 9.637], [-3.103, 5.397, 9.76], [-4.648, 2.704, 9.806], [-4.644, -0.893, 10.144], [-6.23, -3.593, 10.192], [-6.268, 1.757, 10.209], [-3.018, 1.76, 10.276], [-1.541, 4.474, 10.287], [-1.569, -0.844, 10.37], [-4.683, 4.566, 10.418], [-4.74, 2.455, 11.909], [-4.009, -1.592, 12.264], [-0.905, 1.089, 12.27], [-1.35, 5.212, 12.585], [-2.831, 1.763, 12.584], [-6.25, 1.264, 12.607], [-5.572, -2.983, 12.623], [-6.69, 3.16, 12.625], [-2.443, -0.246, 12.646], [-5.832, -0.981, 12.656], [-3.268, 3.633, 12.663], [-3.708, 5.95, 12.701], [-1.316, 3.315, 12.991], [-2.026, 6.994, 13.009], [-5.068, 4.451, 13.102], [-4.397, 0.464, 13.158], [-2.783, 4.926, 14.194], [-5.871, 2.27, 14.318], [-6.643, 0.01, 14.35], [-3.61, 2.653, 14.348], [-5.945, -4.06, 14.376], [-2.039, 0.88, 14.392], [-5.125, -1.831, 14.395], [-2.844, -1.356, 14.428], [-2.023, 7.166, 15.448], [-5.123, 4.47, 15.46], [-1.256, 3.116, 15.439], [-4.369, 0.434, 15.484], [-3.55, 5.787, 16.043], [-6.682, 3.115, 16.061], [-2.808, 1.804, 16.075], [-5.916, -0.937, 16.076], [-2.41, -0.239, 16.091], [-5.53, -2.943, 16.077], [-3.175, 3.811, 16.026], [-6.303, 1.157, 16.061], [-3.971, -1.592, 16.656], [-0.869, 1.106, 16.638], [-4.741, 2.462, 16.646], [-1.63, 5.143, 16.608], [-3.982, 4.688, 17.763], [-7.098, 2.0, 17.782], [-3.214, 0.656, 17.786], [-6.323, -2.04, 17.786], [-1.609, -1.131, 17.78], [-4.716, -3.82, 17.781], [-2.386, 2.907, 17.778], [-5.499, 0.213, 17.78], [-1.634, 5.138, 18.908], [-4.742, 2.444, 18.925], [-0.859, 1.108, 18.926], [-3.967, -1.58, 18.927], [-3.188, 3.793, 19.497], [-6.298, 1.093, 19.504], [-2.41, -0.234, 19.504], [-5.52, -2.919, 19.507], [-3.575, 5.812, 19.494], [-6.682, 3.118, 19.502], [-2.801, 1.784, 19.507], [-5.909, -0.912, 19.511], [-5.127, 4.468, 20.069], [-2.019, 7.156, 20.088], [-4.355, 0.432, 20.1], [-1.25, 3.126, 20.097], [-3.604, 2.671, 21.228], [-6.705, -0.029, 21.244], [-2.824, -1.359, 21.216], [-5.922, -4.056, 21.219], [-2.774, 4.922, 21.217], [-5.883, 2.218, 21.226], [-2.003, 0.893, 21.235], [-5.101, -1.804, 21.245], [-1.257, 3.124, 22.402], [-4.371, 0.414, 22.396], [-2.013, 7.147, 22.376], [-5.125, 4.485, 22.34], [-2.806, 1.794, 22.96], [-5.926, -0.945, 22.967], [-3.566, 5.848, 22.912], [-6.679, 3.096, 22.928], [-3.196, 3.804, 22.933], [-6.304, 1.079, 22.981], [-2.405, -0.245, 22.928], [-5.506, -2.935, 22.936]]}, "structure_relaxed_in_r2scan": {"lattice_angstrom": [[-1.553, 8.069, 0.0], [-6.212, -5.38, 0.0], [-2.245, -3.778, 38.36]], "species": ["Co", "Co", "Co", "Co", "Co", "Co", "Co", "Co", "Co", "Co", "Co", "Co", "Co", "Co", "Co", "Co", "B", "B", "B", "B", "B", "B", "N", "N", "N", "N", "N", "N", "N", "Al", "Al", "Al", "Al", "Al", "Al", "Al", "N", "N", "N", "N", "N", "N", "N", "Al", "Al", "Al", "Al", "Al", "Al", "Al", "N", "N", "N", "N", "N", "N", "N", "Al", "Al", "Al", "Al", "Al", "Al", "Al", "N", "N", "N", "N", "N", "N", "N", "Al", "Al", "Al", "Al", "Al", "Al", "Al", "N", "N", "N", "N", "N", "N", "N", "Al", "Al", "Al", "Al", "Al", "Al", "Al", "N", "N", "N", "N", "N", "N", "N", "Al", "Al", "Al", "Al", "Al", "Al", "Al", "N", "N", "N", "N", "N", "N", "N", "Al", "Al", "Al", "Al", "Al", "Al", "Al", "N", "N", "N", "N", "N", "N", "N", "Al", "Al", "Al", "Al", "Al", "Al", "Al", "N", "N", "N", "N", "N", "N", "N", "Al", "Al", "Al", "Al", "Al", "Al", "Al", "Co", "Co", "Co", "B", "B", "B", "B", "B", "B", "B", "B", "B", "Co", "Co", "Co", "Co", "Co", "Co", "Co", "Co", "Co", "Co", "Co", "Co", "Co", "Co", "Co", "Co", "B", "B", "B", "B", "B", "B", "B", "B", "Co", "Co", "Co", "Co", "Co", "Co", "Co", "Co", "Co", "Co", "Co", "Co", "Co", "Co", "Co", "Co", "B", "B", "B", "B", "B", "B", "B", "B", "Co", "Co", "Co", "Co", "Co", "Co", "Co", "Co", "Co", "Co", "Co", "Co", "Co", "Co", "Co", "Co", "B", "B", "B", "B", "B", "B", "B", "B"], "cartesian_positions_angstrom": [[-4.834, -0.522, -14.653], [-2.51, 6.209, -14.632], [-5.62, 3.512, -14.617], [-1.742, 2.18, -14.532], [-0.225, 0.44, -13.446], [-2.472, -0.089, -13.432], [-0.942, 4.397, -13.407], [-3.288, 3.922, -13.39], [-4.076, 1.654, -13.325], [-5.641, -2.746, -13.398], [-6.4, 1.337, -13.326], [-3.257, -2.293, -13.312], [-4.844, -0.602, -12.431], [-2.334, 6.192, -12.359], [-5.655, 3.635, -12.352], [-1.996, 2.163, -12.148], [-3.74, 4.928, -11.774], [-6.602, 0.13, -11.753], [-7.529, 2.459, -11.712], [-3.186, 0.404, -11.692], [-4.022, 2.743, -11.657], [-4.538, -2.549, -11.681], [-3.215, 5.344, -10.356], [-6.264, 0.017, -10.28], [-4.573, 2.706, -10.199], [-1.545, 2.651, -10.179], [-7.7, 2.672, -10.236], [-3.128, 0.058, -10.222], [-4.66, -2.665, -10.184], [-1.605, 4.428, -9.746], [-1.566, -0.904, -9.758], [-6.226, -3.577, -9.688], [-6.147, 1.797, -9.66], [-4.683, -0.871, -9.666], [-3.041, 1.816, -9.575], [-4.697, 4.479, -9.586], [-1.569, 4.497, -7.81], [-1.555, -0.904, -7.831], [-6.202, -3.594, -7.772], [-6.192, 1.796, -7.773], [-4.67, -0.885, -7.775], [-4.665, 4.485, -7.727], [-3.106, 1.789, -7.702], [-1.555, 8.065, -7.19], [-1.541, 2.7, -7.184], [-3.101, 5.388, -7.172], [-6.228, 0.002, -7.177], [-3.102, -0.011, -7.167], [-4.673, -2.682, -7.158], [-4.654, 2.687, -7.132], [-4.662, -2.686, -5.27], [-6.215, 0.003, -5.282], [-3.103, -0.008, -5.274], [-4.662, 2.691, -5.254], [-0.004, -0.004, -5.288], [-1.548, 2.697, -5.28], [-3.102, 5.382, -5.278], [-6.214, -3.587, -4.679], [-1.552, 4.484, -4.674], [-4.662, -0.894, -4.674], [-6.217, 1.794, -4.673], [-1.552, -0.898, -4.672], [-3.1, 1.793, -4.68], [-4.659, 4.488, -4.673], [-6.212, -3.586, -2.781], [-1.553, 4.483, -2.781], [-4.659, -0.897, -2.781], [-6.212, 1.793, -2.781], [-1.553, -0.897, -2.781], [-3.106, 1.793, -2.781], [-4.659, 4.483, -2.781], [-4.659, -2.69, -2.193], [-6.212, 0.0, -2.193], [-3.106, 0.0, -2.193], [-4.659, 2.69, -2.193], [0.0, 0.0, -2.193], [-1.553, 2.69, -2.193], [-3.106, 5.38, -2.193], [-4.659, -2.69, -0.294], [-6.212, 0.0, -0.294], [-3.106, 0.0, -0.294], [-4.659, 2.69, -0.294], [0.0, 0.0, -0.294], [-1.553, 2.69, -0.294], [-3.106, 5.38, -0.294], [-6.212, -3.586, 0.294], [-1.553, 4.483, 0.294], [-4.659, -0.897, 0.294], [-6.212, 1.793, 0.294], [-1.553, -0.897, 0.294], [-3.106, 1.793, 0.294], [-4.659, 4.483, 0.294], [-6.212, -3.586, 2.193], [-1.553, 4.483, 2.193], [-4.659, -0.897, 2.193], [-6.212, 1.793, 2.193], [-1.553, -0.897, 2.193], [-3.106, 1.793, 2.193], [-4.659, 4.483, 2.193], [-4.659, -2.69, 2.781], [-6.212, 0.0, 2.781], [-3.106, 0.0, 2.781], [-4.659, 2.69, 2.781], [0.0, 0.0, 2.781], [-1.553, 2.69, 2.781], [-3.106, 5.38, 2.781], [-4.654, -2.694, 4.679], [-6.211, 0.003, 4.678], [-3.106, 0.004, 4.676], [-4.658, 2.693, 4.673], [0.003, -0.004, 4.678], [-1.555, 2.695, 4.676], [-3.109, 5.378, 4.669], [-6.215, -3.586, 5.267], [-1.559, 4.492, 5.275], [-4.658, -0.899, 5.27], [-6.202, 1.798, 5.281], [-1.555, -0.903, 5.27], [-3.11, 1.799, 5.277], [-4.651, 4.479, 5.287], [-6.222, -3.589, 7.155], [-1.557, -0.908, 7.157], [-1.565, 4.503, 7.168], [-4.658, -0.903, 7.16], [-3.114, 1.806, 7.173], [-6.19, 1.802, 7.184], [-4.644, 4.475, 7.191], [-3.099, 0.004, 7.746], [-6.211, -0.005, 7.75], [-1.556, 2.708, 7.749], [-4.658, -2.705, 7.749], [-0.009, -0.009, 7.742], [-3.11, 5.391, 7.825], [-4.646, 2.699, 7.827], [-3.1, 0.016, 9.613], [-4.674, -2.722, 9.622], [-1.55, 2.737, 9.63], [-1.556, 8.036, 9.616], [-6.213, -0.014, 9.64], [-3.109, 5.408, 9.756], [-4.634, 2.709, 9.783], [-4.643, -0.902, 10.216], [-6.23, -3.604, 10.226], [-6.25, 1.762, 10.218], [-3.008, 1.755, 10.309], [-1.543, 4.494, 10.293], [-1.572, -0.831, 10.378], [-4.69, 4.567, 10.418], [-4.774, 2.436, 11.965], [-4.024, -1.616, 12.342], [-0.927, 1.061, 12.283], [-1.348, 5.178, 12.604], [-2.822, 1.792, 12.606], [-6.292, 1.201, 12.625], [-5.616, -2.965, 12.62], [-6.734, 3.075, 12.635], [-2.409, -0.332, 12.65], [-5.863, -1.004, 12.666], [-3.287, 3.616, 12.732], [-3.722, 5.916, 12.763], [-1.331, 3.269, 13.075], [-2.037, 6.965, 13.08], [-5.124, 4.416, 13.192], [-4.378, 0.451, 13.247], [-2.817, 4.891, 14.328], [-5.905, 2.22, 14.383], [-6.668, -0.022, 14.429], [-3.626, 2.627, 14.431], [-5.943, -4.081, 14.404], [-2.06, 0.854, 14.416], [-5.155, -1.855, 14.468], [-2.857, -1.37, 14.503], [-2.046, 7.136, 15.563], [-5.141, 4.434, 15.568], [-1.286, 3.096, 15.556], [-4.393, 0.42, 15.593], [-3.576, 5.77, 16.141], [-6.701, 3.1, 16.148], [-2.826, 1.752, 16.169], [-5.934, -0.949, 16.165], [-2.433, -0.242, 16.18], [-5.548, -2.979, 16.167], [-3.205, 3.78, 16.129], [-6.32, 1.121, 16.15], [-3.988, -1.615, 16.76], [-0.884, 1.083, 16.746], [-4.762, 2.433, 16.785], [-1.652, 5.119, 16.743], [-3.99, 4.669, 17.904], [-7.104, 1.983, 17.902], [-3.232, 0.633, 17.924], [-6.328, -2.062, 17.908], [-1.644, -1.158, 17.905], [-4.742, -3.849, 17.914], [-2.422, 2.877, 17.9], [-5.539, 0.184, 17.912], [-1.655, 5.117, 19.074], [-4.757, 2.427, 19.085], [-0.879, 1.082, 19.077], [-3.99, -1.606, 19.071], [-3.208, 3.774, 19.662], [-6.321, 1.091, 19.665], [-2.431, -0.263, 19.661], [-5.539, -2.952, 19.663], [-3.597, 5.792, 19.661], [-6.702, 3.09, 19.664], [-2.819, 1.756, 19.665], [-5.931, -0.939, 19.667], [-5.151, 4.448, 20.243], [-2.044, 7.133, 20.244], [-4.382, 0.407, 20.254], [-1.269, 3.1, 20.254], [-3.606, 2.652, 21.424], [-6.718, -0.039, 21.426], [-2.863, -1.382, 21.398], [-5.936, -4.082, 21.412], [-2.807, 4.9, 21.413], [-5.89, 2.199, 21.406], [-2.026, 0.857, 21.413], [-5.145, -1.835, 21.429], [-1.274, 3.097, 22.584], [-4.376, 0.394, 22.581], [-2.034, 7.127, 22.589], [-5.15, 4.462, 22.559], [-2.814, 1.767, 23.188], [-5.933, -0.974, 23.199], [-3.608, 5.823, 23.126], [-6.69, 3.07, 23.147], [-3.212, 3.781, 23.175], [-6.308, 1.088, 23.189], [-2.435, -0.274, 23.136], [-5.526, -2.953, 23.177]]}}], "notes_on_the_results": {"notes": ["the search could add or remove atoms at the chemical potentials given, as if from a reservoir, and the interface energy includes what that gained; had the two crystals been their only source, with pure elements left over, the same cells would give 2.91 J/m², or less if those elements reacted in turn", "the learned potential has no spin; in r²SCAN the moments were started parallel, and some may have turned over; no other start was tried, though another order may lie lower, and the real crystal may be antiferromagnetic or nonmagnetic"]}, "run_times": ["structure search with the learned potential PET-MAD, 4 runs (190 to 241 atoms): 960 to 1,445 s each on 16 vCPUs (AMD EPYC, Intel Xeon).", "r²SCAN relaxation in our DFT code, 2 runs (220 to 232 atoms): 2,010 to 4,035 s each on 16 vCPUs (Intel Xeon).", "r²SCAN single point in our DFT code (220 atoms): 32,843 s on 16 vCPUs (Intel Xeon).", "r²SCAN single point in our DFT code (232 atoms): 412 s on 60 vCPUs (AMD EPYC).", "r²SCAN relaxation of the bulk contact, strained and unstrained, in our DFT code, 2 runs (6 atoms): 237 to 350 s each on 4 vCPUs (AMD EPYC, Intel Xeon)."]}